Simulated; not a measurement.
{"material": "amorphous Al₆₄Si₂₉Mg₇ oxide", "nominal_atomic_percent": {"Al": 24.52, "Mg": 2.68, "O": 61.69, "Si": 11.11}, "how_its_cells_were_made": "The learned potential PET-MAD-S 1.6 cooled 6 melts of about 98 atoms (starting temperature 3400 to 4100 K) at 75 to 90 K/ps, with its pressure corrected to DFT's, to 45% of their starting temperature, and then to 300 K in a few ps. VASP, in r²SCAN+rVV10 without spin, then relaxed each glass's atoms and volume at 0 K. Springs kept the hot anions from pairing. So fast a quench leaves more disorder than a real glass has, and the composition may really crystallise or unmix.", "cell": "Number 4 of 6. One cell's values scatter about the glass's.", "atoms_in_the_cell": {"Al": 24, "Mg": 3, "O": 61, "Si": 11}, "structure": {"method": "A learned potential's quench, last relaxed in r²SCAN+rVV10 by our DFT code.", "cubic_cell_side_angstrom": 10.411, "positions_angstrom": {"Al": [[9.58, 9.62, 0.5], [7.13, 5.06, 6.37], [7.35, 7.27, 1.32], [9.55, 3.05, 5.64], [7.78, 6.31, 4.08], [3.7, 0.95, 0.24], [5.53, 5.69, 8.36], [4.44, 8.82, 8.94], [1.94, 8.96, 1.03], [10.41, 1.76, 9.32], [9.49, 0.67, 7.18], [4.52, 6.91, 5.65], [3.5, 6.49, 10.15], [7.28, 2.16, 1.64], [5.87, 3.71, 3.89], [2.35, 6.68, 2.88], [6.46, 9.54, 6.19], [5.7, 1.15, 4.5], [0.86, 9.33, 3.72], [1.23, 4.68, 8.47], [4.87, 2.19, 6.84], [0.01, 7.08, 0.49], [0.23, 1.18, 2.13], [1.72, 9.61, 8.95]], "Mg": [[7.7, 3.31, 8.36], [3.27, 10.4, 6.16], [1.27, 4.24, 0.77]], "O": [[5.08, 10.33, 9.96], [9.94, 0.99, 0.42], [7.12, 10.4, 4.6], [9.06, 1.17, 2.97], [6.84, 4.97, 4.59], [8.91, 1.82, 8.38], [8.09, 3.58, 6.39], [2.95, 7.27, 6.31], [3.04, 8.3, 10.12], [7.96, 9.74, 9.7], [7.12, 0.41, 1.36], [8.22, 9.77, 7.02], [0.49, 0.3, 8.22], [2.82, 9.16, 2.6], [5.33, 5.63, 6.57], [9.99, 5.38, 0.57], [3.9, 6.55, 1.52], [7.37, 5.68, 0.64], [4.75, 4.83, 9.71], [5.66, 2.91, 8.2], [6.19, 8.88, 8.01], [0.96, 2.81, 2.16], [2.38, 4.38, 7.18], [1.99, 5.63, 9.79], [6.34, 2.74, 0.22], [8.41, 6.43, 5.86], [5.71, 8.16, 5.49], [0.38, 9.68, 1.92], [8.67, 7.54, 8.29], [10.16, 5.39, 7.78], [6.22, 8.36, 0.59], [3.71, 2.48, 9.92], [0.44, 8.64, 9.93], [1.78, 5.02, 2.72], [8.49, 3.42, 1.61], [2.16, 0.15, 0.03], [9.22, 1.24, 5.53], [1.56, 0.7, 3.45], [5.15, 4.57, 2.6], [9.57, 9.34, 4.28], [7.19, 5.2, 8.16], [3.19, 9.61, 7.95], [5.28, 2.8, 5.26], [1.3, 7.48, 4.13], [10.17, 3.89, 4.27], [0.81, 3.26, 9.48], [8.8, 5.93, 2.76], [5.45, 0.57, 6.41], [3.97, 6.53, 3.94], [3.86, 1.13, 1.93], [1.69, 9.48, 5.43], [6.42, 2.2, 3.2], [0.3, 7.65, 6.64], [0.55, 2.64, 6.63], [6.42, 6.98, 2.89], [1.38, 7.32, 1.53], [8.93, 8.01, 1.01], [3.13, 1.91, 6.73], [2.25, 3.3, 4.66], [4.11, 0.35, 4.33], [4.64, 7.08, 8.87]], "Si": [[8.72, 0.28, 4.26], [9.5, 6.69, 7.13], [8.62, 4.99, 1.41], [2.07, 3.08, 6.29], [5.1, 3.25, 9.74], [1.17, 3.74, 3.51], [7.78, 8.87, 8.31], [4.97, 6.15, 2.68], [6.52, 9.89, 0.26], [1.61, 7.88, 5.71], [3.12, 0.3, 3.07]]}}, "density": {"method": "The volume that VASP's r²SCAN+rVV10 gave after the learned potential's quench.", "known_error": "It was 4% from the measured density (root mean square) in 45 oxide glasses and dense films.", "g_per_cm3": 2.95}, "thermal_conductivity": {"method": "Calculated by the harmonic theory of Allen and Feldman, in r²SCAN+rVV10 without spin, by our plane-wave PAW DFT code. That relaxed the cell's atoms again at its volume, to 0.003 eV/Å, and found its force constants by perturbation theory, at 500 eV and Γ. They were interpolated to 4×4×4 wavevectors, with the long-ranged forces of the Born charges. A mode's diffusivity sums its couplings to the others by the heat flux, and we gave that sum's delta function a Gaussian's standard deviation of 1.5 meV, which is four spacings of the lower half of the modes. The modes have Bose–Einstein statistics, and the structure is frozen at every temperature. Anharmonicity, the long free paths of sound waves, any electrons' heat and a film's interfaces are left out.", "known_error": "It usually reads low, and it failed its check on films. For about 55 bulk oxide glasses at room temperature, it gave a median 0.8 of the measured value, and 0.65 to 1.1 for eight in ten. About a quarter of those were measured as diffusivities, which we multiplied by our own heat capacities. For 19 oxide and nitride films the median was 0.8 too, but that range was 0.5 to 1.6, and it predicted the changes between one laboratory's films no better than assuming none. In–Zn and In–Ga–Zn oxides read 0.45 to 0.75, and no oxide of Hf or Zr could be checked. Other temperatures are nearly unchecked, and the cold values can be much lower still, as Si₃N₄'s was at 100 K.", "at_300_k_w_per_m_k": 1.23, "along_x_y_and_z_at_300_k_w_per_m_k": [1.17, 1.24, 1.28], "by_temperature_w_per_m_k": {"100 K": 0.504, "150 K": 0.773, "200 K": 0.975, "250 K": 1.12, "300 K": 1.23, "400 K": 1.37, "500 K": 1.46, "600 K": 1.51}}, "dielectric_response": {"method": "Perturbation theory in r²SCAN+rVV10 by our DFT code, on a shifted 2×2×2 mesh, with the ions' part from the harmonic modes at Γ. One soft mode can dominate that part in a cell.", "known_error": "These weren't themselves checked against measurements. In 356 oxide cells both constants were a median 2% above those of a method in VASP, whose static constant erred by about 25% against measured oxides. That one was 1.6 to 1.8 times too high for five of nine films with much La or Zr, and only 0.4 to 0.6 of the four highest measured constants, those of Nb₂O₅, SrTa₂O₆, LaLuO₃ and a bismuth borate.", "electronic_dielectric_constant": 2.66, "static_dielectric_constant": 7.22, "mean_born_charges_e": {"Al": 2.77, "Mg": 2.05, "O": -1.75, "Si": 3.1}}, "run_times": ["r²SCAN+rVV10 relaxation, perturbation theory with a field and Allen–Feldman sums in our DFT code (99 atoms): 363 s on 16 vCPUs (AMD EPYC)."]}